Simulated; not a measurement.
{"formula": "AgAlSnSe4", "space_group": "Imma", "property": "band gap under pressure", "method": {"name": "r²SCAN, from cells of slightly less and more volume with the shape and atoms relaxed, at 0 K", "program": "dft", "known_error": "In our tests of r²SCAN on nine mostly stiff crystals without moments, the gap's dE/d ln V was on average 1.0 eV from the measured one and its dE/dP 7 meV per GPa, though a soft crystal's error per GPa can be many times that."}, "notes": ["The slopes leave out spin–orbit coupling, which can change them.", "The remaining notes are on the crystal's structure and ground state.", "r²SCAN puts Cu's and Ag's filled d levels too high, so such a compound's gap is typically 0.6 to 1.1 eV too narrow, and can close."], "structure": {"cell": {"a": 7.698, "b": 7.951, "c": 11.026}, "sites": [["Ag", "4e", 0, 0.25, 0.6412], ["Al", "4c", 0.25, 0.25, 0.25], ["Sn", "4a", 0, 0, 0], ["Se", "8h", 0, 0.032, 0.2444], ["Se", "8i", 0.2415, 0.25, 0.014]], "relaxed_in": "r²SCAN", "starting_structure": "a calculated one from the Alexandria database"}, "values": {"gap_slope_with_pressure_meV_per_GPa": 24.7, "gap_slope_with_log_volume_eV": -1.59, "least_direct_gap_slope_with_log_volume_eV": -1.57, "hydrostatic_bulk_modulus_GPa": 64.3}, "ground_state": {"method": "r²SCAN", "program": "dft", "energy_above_hull_meV_per_atom": 33, "band_gap_eV": 0.3, "band_gap_with_spin_orbit_eV": 0.29, "magnetic_order": "none"}, "notes_on_the_results": {"notes": ["With 1% less and more volume (steps of 0.01 in ln V), and the shape and atoms relaxed, the pressure changes by +0.66 and −0.63 GPa, which is a bulk modulus of 64.3 GPa. Each 1% of volume changes a by 0.39%, b by 0.28% and c by 0.33%.", "The r²SCAN gap changes by +16 meV when squeezed and by −16 meV when stretched, so dE/d ln V is −1.59 eV and dE/dP is 24.7 meV per GPa.", "The least direct gap changes by +16 meV when squeezed and by −16 meV when stretched, so its dE/d ln V is −1.57 eV and its dE/dP is 24.4 meV per GPa.", "The remaining notes are on the crystal's structure and ground state.", "Another structure of this formula, one from the Materials Project in space group I-4, lies 29 meV per atom below the crystal."]}, "run_times": {"this_property": ["r²SCAN relaxation in a fixed cell, 6 runs (14 atoms, 5×5×5 k-mesh): from 13 s (1 step) to 37 s (5 steps) on 16 vCPUs, summing to 2.1 min.", "r²SCAN single point with band energies, 3 runs (14 atoms, 4×4×4 k-mesh, bands at 94 k-points): 19 to 34 s each on 16 vCPUs (Intel Xeon), summing to 81 s.", "Together these used 56 vCPU-minutes."]}}